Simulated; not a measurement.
{"formula": "Ca2(Se2O5)(SeO3)", "space_group": "P-1", "property": "point defect", "of": {"defect": "Mg on Ca's site", "site": ["Ca", "2i", 0.2079, 0.3392, 0.0381]}, "method": {"name": "HSE06 supercell at one k-point, with the atoms held where r²SCAN left them after a search in PBEsol, and corrected for its size", "program": "VASP 6.6.1, with our DFT code for the band gap and the permittivities, and pydefect 0.10.1 for the correction"}, "notes": ["VASP then ran HSE06 on six of the defect's structures and on the perfect cell, with the atoms held. Those are the states that were stable in r²SCAN or might become so, and the hybrid hasn't tested any other charge. The valence-band top is the perfect cell's highest level, moved by r²SCAN's step from its k-point to the true top, and the gap of 4.9 eV is HSE06's by our DFT code.", "An electron that might trap itself beside it wasn't sought.", "The remaining notes are on the crystal's structure and ground state.", "The gap in r²SCAN is typically 20 to 30% too narrow, by our tests."], "caution": "Some of these results are doubtful; see the notes after them.", "structure": {"cell": {"a": 5.521, "b": 8.255, "c": 8.725, "alpha": 92.8, "beta": 95.91, "gamma": 97.33}, "sites": [["Ca", "2i", 0.2079, 0.3392, 0.0381], ["Ca", "2i", 0.258, 0.5442, 0.6525], ["Se", "2i", 0.225, 0.1774, 0.4207], ["Se", "2i", 0.2734, 0.9435, 0.8177], ["Se", "2i", 0.3242, 0.6899, 0.2396], ["O", "2i", 0.0054, 0.0222, 0.3112], ["O", "2i", 0.0484, 0.3147, 0.4782], ["O", "2i", 0.0484, 0.5733, 0.1788], ["O", "2i", 0.1819, 0.7547, 0.8702], ["O", "2i", 0.2486, 0.0731, 0.9628], ["O", "2i", 0.3674, 0.2668, 0.2798], ["O", "2i", 0.4114, 0.6267, 0.4159], ["O", "2i", 0.4903, 0.4178, 0.86]], "relaxed_in": "r²SCAN", "starting_structure": "a calculated one from the Materials Project"}, "values": {"stable_charges": null, "transition_levels": null}, "ground_state": {"method": "r²SCAN", "program": "our DFT code", "energy_above_hull_meV_per_atom": 0, "magnetic_order": "none"}, "notes_on_the_results": {"notes": ["Charges from +2 to −2 were calculated, in a supercell of 78 atoms whose images lie 10.5 Å apart. There, at one mean-value k-point, away from Γ, VASP relaxed 19 defect structures with PBEsol, and then, with r²SCAN, the best at each charge that the defect held. A relaxation stops, often at its first step in the second functional, once it is predicted to gain under 4 meV more in the first or 8 meV in the second, and that gain is counted. One that runs out of steps may have up to 50 meV left. The size correction (after Kumagai and Oba) uses a static permittivity of 6.0 to 11.7 by axis. Of two sites it is on the one that is lowest at a charge of 0, by 0.11 eV in PBEsol. Its other charges were started only there, and on another site its levels may differ.", "Its levels in HSE06 aren't settled, since the study in r²SCAN, with self-interaction taken out, traps a hole on it, and the hybrid binds it less than that study does, and by under 0.6 eV if at all, on a structure from that study.", "Counting from the valence-band top, the study from r²SCAN's energies, in the same gap, has (+1/0) at 0.84 eV; (0/−2) at 3.49 eV. That study's energy at a charge of +1 isn't plain r²SCAN's, whose self-interaction tends to spread a carrier. The trapped hole's energy is taken from its orbital, as calculated in the same structure without that carrier. Not all of that study's levels are settled.", "These further numbers aren't settled. By HSE06's own states, at +2, +1, 0, −1 and −2, the metastable (+1/0) lies 0.23 eV above the valence-band top, (+2/0) lies 0.41 eV above the valence-band top and (0/−2) lies 1.36 eV below the conduction-band bottom."], "on_the_method": {"known_error": "This sort of defect wasn't checked systematically, but donors' levels deeper than 0.1 eV were 0.3 eV from measured ones on average, and anion vacancies' 0.5 eV."}}, "run_times": {"this_property": ["Our DFT code, r²SCAN single point (26 atoms, 24 k-points): 18 s on 4 vCPUs (AMD EPYC).", "Our DFT code, HSE06 single point with band energies (26 atoms, 18 k-points, bands at 2 k-points): 3.3 min on 16 vCPUs (AMD EPYC).", "Our DFT code, r²SCAN single point with band energies (26 atoms, 64 k-points, bands at 4 k-points): 13 s on 16 vCPUs (AMD EPYC).", "Our DFT code, r²SCAN DFPT Γ-point phonons, permittivity and Born charges with their ground state (26 atoms, 24 k-points, further k-points of its own for the field's response): 90 s on 16 vCPUs (AMD EPYC).", "pydefect, finite-size charge corrections, 31 runs: 2 to 5 s each on 4 vCPUs (AMD EPYC), summing to 86 s.", "Its runs, timed or not, include those on the perfect crystal, and the semilocal search for the defect's structures."]}}